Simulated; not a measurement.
{"formula": "Zr2Mo", "space_group": "Cmcm", "property": "plasma frequency and Fermi velocity", "method": {"name": "r²SCAN", "program": "The DFT code and BoltzTraP2 26.3.1", "known_error": "In our tests on 28 metals, its plasma frequencies missed the measured ones by 13% in the median and were mostly too high, most of all in the magnets Fe and FeSn, at 1.7 and 2.6 times the measured."}, "notes": ["BoltzTraP2 interpolated the bands from 1960 irreducible k-points. The sums over the Fermi surface are at 300 K, without spin–orbit coupling. The plasma frequency is Drude's, unscreened. All electrons are taken to have one mean free path λ, which isn't calculated. Correlations that make electrons heavier are left out."], "structure": {"cell": {"a": 3.389, "b": 14.311, "c": 5.034}, "sites": [["Zr", "4c", 0, 0.0739, 0.25], ["Zr", "4c", 0, 0.7727, 0.25], ["Mo", "4c", 0, 0.4214, 0.25]], "relaxed_in": "r²SCAN", "starting_structure": "a calculated one from the Open Quantum Materials Database"}, "values": {"plasma_frequency_eV": 4.71, "rms_fermi_velocity_1e5_m_per_s": 4.14, "resistivity_times_mean_free_path_1e-16_ohm_m2": 9.73, "lowest_plasma_frequency_eV": 3.65, "highest_plasma_frequency_eV": 5.36, "resistivity_times_mean_free_path_along_best_axis_1e-16_ohm_m2": 7.31, "resistivity_times_mean_free_path_along_worst_axis_1e-16_ohm_m2": 15.7}, "ground_state": {"method": "r²SCAN", "program": "dft", "energy_above_hull_meV_per_atom": 104, "magnetic_order": "none"}, "notes_on_the_results": {"notes": ["The plasma frequency is 5.36 eV along a, 4.94 along c and 3.65 along b, with a root mean square of 4.71. On their own k-mesh, these sums have 1.00 states per eV and atom at the Fermi level.", "The resistivity times λ is 7.31 × 10⁻¹⁶ Ω m² along a, 9.28 along c and 15.7 along b, with a harmonic mean of 9.73."]}, "run_times": {"this_property": ["r²SCAN single point with band energies (6 atoms, 360 k-points, bands at 136 k-points): 20 s on 4 vCPUs (Intel Xeon).", "r²SCAN single point with band energies, 6 runs (6 atoms, 360 k-points): from 6 s (bands at 288 k-points) to 38 s (bands at 1,960 k-points) on 16 vCPUs (Intel Xeon), summing to 97 s.", "BoltzTraP2, band interpolation and Boltzmann transport, 4 runs (6 atoms, 8 bands): from 5 s (136 irreducible k-points) to 30 s (1,960 irreducible k-points) on 4 vCPUs (AMD EPYC), summing to 47 s.", "Together these used 30 vCPU-minutes."]}}